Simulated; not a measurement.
{"formula": "EuCoSiN", "space_group": "P4/nmm", "property": "Mössbauer parameters", "of": {"nucleus": "151Eu"}, "method": {"name": "r²SCAN", "program": "dft", "known_error": "In our tests its isomer shifts missed 26 measured ones by 1.3 mm/s on average, of a range of 14."}, "notes": ["The parameters are for atoms at rest. Velocities are for the γ ray of 21.54 keV. The coupling is eQVzz, for the ground level's tabulated quadrupole moment Q of +903 mb (Stone, IAEA, INDC(NDS)-0833, 2021).", "The isomer shift is against EuF₃, from the density at the nucleus by a straight line that is fitted to the measured shifts of 26 sites. It spreads the shifts of Eu(II) about half as widely again as they are measured. For Eu(III) it has held only in oxides and a fluoride. Beside Cl and Br, r²SCAN left that ion partly divalent, and its shift 4 mm/s too low. We haven't compared this nucleus's calculated couplings with measured ones.", "Spin–orbit coupling is left out, which can move the gradients at and beside Eu. In our tests it moved some heavy elements' by next to nothing, and Bi's in Bi₂Se₃ by over half.", "The gradients are those of the magnetic state, whose order, uneven filling of the orbitals or slight distortion can give a site a gradient or an asymmetry that the structure's symmetry forbids.", "In a metal, Eu that is really trivalent or of intermediate valence can come out too nearly divalent, with a shift that is several mm/s too low.", "The remaining notes are on the crystal's structure and ground state.", "r²SCAN can make the volume of a compound of divalent Eu 5% too small. It also binds trivalent Eu too weakly, by about 0.6 eV for each Eu atom beyond its usual error, in our test against measurement.", "r²SCAN can choose the wrong magnetic order in a metal."], "caution": "The crystal's structure or ground state is in some doubt; see the notes after the results.", "structure": {"origin_choice": 2, "cell": {"a": 3.728, "c": 8.262}, "sites": [["Eu", "2c", 0.25, 0.25, 0.3462], ["Co", "2a", 0.75, 0.25, 0], ["Si", "2c", 0.25, 0.25, 0.8508], ["N", "2c", 0.25, 0.25, 0.6406]], "relaxed_in": "r²SCAN", "starting_structure": "a guess, made by putting other elements into another crystal's structure, and relaxing or resizing it with learned potentials"}, "values": {"sites": {"Eu": {"isomer_shift_mm_per_s": -5.9, "quadrupole_coupling_mm_per_s": null}}}, "ground_state": {"method": "r²SCAN", "program": "dft", "energy_above_hull_meV_per_atom": 0, "magnetic_order": "antiferromagnetic"}, "notes_on_the_results": {"notes": ["At Eu the calculation gives a quadrupole coupling eQVzz of +0.15 mm/s, from Vzz = +0.122 along c (towards a neighbouring N) and η = 0 (a coarser mesh of k-points changes it by 0.07 mm/s), with Vzz in 10²¹ V/m².", "No quadrupole coupling is given as a value, since the f shell isn't half full, and this calculation can't be relied on for which of its orbitals are filled.", "No hyperfine field is given, since in our tests at Eu and Gd its contact part was 3 to 8 times the whole measured field.", "The remaining notes are on the crystal's structure and ground state.", "r²SCAN puts europium's filled 4f states too high, which often closes a gap. In that functional the crystal's electrons nearly fill whole bands, so the real one may well be a semiconductor."]}, "run_times": {"this_property": ["r²SCAN single point with electric field gradients, 2 runs (16 atoms, spin-polarised): 73 s (864 k-points) and 73 s (507 k-points) on 16 vCPUs (Intel Xeon)."]}}